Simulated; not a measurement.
{"formula": "Zr2TcRu", "space_group": "Fm-3m", "property": "relaxed structure and formation energy", "method": {"name": "r²SCAN", "program": "dft", "known_error": "On alloys and other crystals with few anions or none in our tests, it missed measured formation enthalpies by 0.05 eV per atom and volumes by 1.5% on average. Its competing phases and elements may have used any of our builds. Put on one zero, their energies agreed within 0.13 meV per atom in nine of ten, but about one magnetic run in fifty ended in another state."}, "notes": ["A learned potential took the relaxation's first steps, and DFT finished it. No distortion of lower symmetry was looked for, except any that an order of spins or orbitals brings, so the crystal may be unstable against one.", "The hull is built from a list of measured and predicted phases of these elements, in the same method. Most of those were relaxed by a learned potential and then loosely by DFT, which in a few left the potential's cell as it was.", "In our tests the cohesive energies of 22 transition metals missed by 0.4 eV per atom on average, and a compound carries its elements' errors in proportion.", "The density takes Tc's mass number as 98.", "The states at the Fermi level are averaged over about 0.1 eV.", "The formation energy is relative to ω-Zr (lower in r²SCAN than its usual form), hcp Tc and hcp Ru.", "The relaxed crystal is itself among the listed phases, one from the Materials Project.", "Technetium has no stable isotope, so this crystal is radioactive."], "structure": {"cell": {"a": 6.531}, "sites": [["Zr", "8c", 0.25, 0.25, 0.25], ["Tc", "4a", 0, 0, 0], ["Ru", "4b", 0.5, 0.5, 0.5]], "relaxed_in": "r²SCAN", "before_relaxation": {"source": "a calculated one from the Materials Project", "space_group": "Fm-3m", "cell": {"a": 6.535}, "sites": [["Zr", "8c", 0.25, 0.25, 0.25], ["Tc", "4a", 0, 0, 0], ["Ru", "4b", 0.5, 0.5, 0.5]]}}, "values": {"formation_energy_eV_per_atom": -0.593, "energy_above_hull_meV_per_atom": 0, "cohesive_energy_eV_per_atom": 6.58, "band_gap_eV": 0.0, "states_at_fermi_level_per_eV_per_atom": 0.41, "unenhanced_sommerfeld_coefficient_mJ_per_K2_per_mol_of_atoms": 0.97, "density_g_per_cm3": 9.1, "volume_Å3_per_atom": 17.41, "magnetic_order": "none", "dimensions_of_bonding": 3, "is_polar": false, "nearest_neighbours_Å": {"Zr–Ru": 2.83, "Zr–Tc": 2.83}, "neighbours": {"Zr": "4 Ru at 2.83 Å, 4 Tc at 2.83 Å and 6 Zr at 3.27 Å", "Tc": "8 Zr at 2.83 Å and 6 Ru at 3.27 Å", "Ru": "8 Zr at 2.83 Å and 6 Tc at 3.27 Å"}, "lowest_mixture_of_other_formulas": [{"formula": "Zr3TcRu2", "space_group": "P4/mmm", "share_of_atoms": 0.667, "formation_energy_eV_per_atom": -0.642, "structure_is_from": "OQMD"}, {"formula": "Zr6Tc5Ru", "space_group": "Immm", "share_of_atoms": 0.333, "formation_energy_eV_per_atom": -0.461, "structure_is_from": "Alexandria"}], "energy_above_that_mixture_meV_per_atom": -11}, "notes_on_the_results": {"notes": ["Another structure of this formula, one from OQMD in space group P4/mmm, lies 6 meV per atom above the crystal.", "No lower state came from starting with parallel or opposed spins."]}, "run_times": {"relaxation_and_ground_state": ["r²SCAN single point, 7 runs: from 3 s (4 atoms, 5×5×5 k-mesh, spin-polarised) to 18 s (8 atoms, 256 k-points, spin-polarised, light settings) on 4 vCPUs, summing to 53 s.", "r²SCAN relaxation, 2 runs (4 atoms, 5 steps): 7 s (8×8×8 k-mesh) and 12 s (15×15×15 k-mesh) on 4 vCPUs (AMD EPYC).", "r²SCAN single point with band energies (4 atoms, 9×9×9 k-mesh, bands at 108 k-points): 5 s on 4 vCPUs (AMD EPYC).", "Together these used 5.1 vCPU-minutes."]}}